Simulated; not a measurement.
{"formula": "Ca3MgPd3", "space_group": "Cmcm", "property": "surface energy and work function", "of": {"face": "(0 0 1)", "termination": "half a plane of Mg, with Pd at 1.25 Å beneath it as cut"}, "method": {"name": "r²SCAN on a slab", "program": "dft", "known_error": "In our r²SCAN tests, work functions were 0.2 eV too low on average and up to 0.7 (37 faces of 16 crystals), and five elements' mean surface energies within 21% of measurement; compounds' are untested."}, "notes": ["The surface stress is rough: in our test on one face of a metal, it went from 0.8 to 1.9 N/m with the mesh and the thickness.", "The cut leaves half of one plane on each side, and a face that ends in a whole plane can have very different values.", "The cut breaks 17.5 Ca–Mg (3.42 to 3.52 Å), 8.8 Ca–Pd (3.05 Å), 8.8 Mg–Pd (2.63 Å) and 4.4 Pd–Pd (3.06 Å) bonds per nm², for the two new faces together.", "The slab is bare and stoichiometric. A learned potential (PET-OMat) chose its cut and starting positions, from which r²SCAN relaxed it. A reconstruction may have been missed, and no other thickness was tried."], "values": {"surface_energy_J_per_m2": 0.96, "work_function_eV": 3.19, "tensile_surface_stress_averaged_over_directions_N_per_m": 1.0, "outer_atoms_move_out_from_slab_middle_A": {"Mg": -0.04}}, "structure": {"cell": {"a": 4.279, "b": 10.675, "c": 14.08}, "sites": [["Ca", "4c", 0, 0.016, 0.25], ["Ca", "8f", 0, 0.294, 0.1071], ["Mg", "4a", 0, 0, 0], ["Pd", "4c", 0, 0.7231, 0.25], ["Pd", "8f", 0, 0.417, 0.5888]], "relaxed_in": "r²SCAN", "starting_structure": "a calculated one from the Alexandria database", "slab": {"atoms": 28, "thickness_A": 14.1, "surface_cell": {"a": 4.28, "b": 10.68, "gamma": 90.0}}}, "ground_state": {"method": "r²SCAN", "program": "dft", "energy_above_hull_meV_per_atom": 0, "magnetic_order": "none"}, "notes_on_the_results": {"notes": ["Another cut of this face gives 0.9 J/m², as the mean of its two sides."]}, "run_times": {"this_property": ["The learned potential PET-OMat, first guess at the structure, which DFT may not use (14 atoms): 9 s on 4 vCPUs (AMD EPYC).", "The learned potential PET-OMat, screening and relaxations of candidate slabs, 3 runs (at most 112 atoms): from 25 s (1 face) to 5.3 min (14 faces) on 16 vCPUs (AMD EPYC), summing to 6.2 min.", "r²SCAN relaxation in a fixed cell, 4 runs (cell with vacuum): from 37 s (28 atoms, 36 k-points, 4 steps) to 90 s (70 atoms, 12 k-points, 5 steps) on 16 vCPUs (Intel Xeon), summing to 3.4 min.", "r²SCAN single point, 8 runs: from 26 s (14 atoms, 845 k-points) to 2.5 min (14 atoms, 744 k-points) on 16 vCPUs (Intel Xeon), summing to 10 min.", "Together these used 5.2 vCPU-hours.", "These runs were for 4 cuts of its faces together."]}}